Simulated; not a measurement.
{"formula": "Nb3Be3Ga2", "space_group": "Cmcm", "property": "Bader charges", "method": {"name": "r²SCAN, with Bader's analysis of the density", "program": "our DFT code", "known_error": "In our tests on over 100 crystals, our DFT code's and VASP's mean charges of an element differed by 0.01 e in the median, and by about 0.3 e at most, in perchlorates, where our DFT code's match a calculation with all the electrons."}, "notes": ["Sites are numbered by element in the order of the structure's list, and are given only where an element's atoms differ by 0.05 e or more.", "A Bader charge is not an oxidation state: in a salt it's usually smaller, and in an alloy it also counts how the atoms share the space.", "Our own script averages the atoms' charges, and gives any maximum of the density on a bond between two like atoms of a non-metal or metalloid to those atoms.", "Electrons between the atoms, as in an electride, count as an atom's unless the density has a maximum there."], "structure": {"cell": {"a": 3.565, "b": 9.616, "c": 12.512}, "sites": [["Nb", "4c", 0, 0.1257, 0.25], ["Nb", "8f", 0, 0.4369, 0.1175], ["Be", "4c", 0, 0.8517, 0.25], ["Be", "8f", 0, 0.0964, 0.0371], ["Ga", "8f", 0, 0.2804, 0.597]], "relaxed_in": "r²SCAN", "starting_structure": "a calculated one from the Alexandria database"}, "values": {"mean_charges_e": {"Nb": 0.65, "Be": 0.67, "Ga": -1.66}, "charges_of_unlike_sites_e": {"Be1": 0.36, "Be2": 0.82}, "mean_basin_volumes_Å3": {"Nb": 16.1, "Be": 5.6, "Ga": 19.8}, "electrons_outside_the_atoms_per_formula_unit": 0.64}, "ground_state": {"method": "r²SCAN", "program": "our DFT code", "energy_above_hull_meV_per_atom": 18, "magnetic_order": "none"}, "notes_on_the_results": {"notes": ["The density has maxima away from the nuclei, whose 0.64 electrons per formula unit belong to no atom.", "The basins leave out 2% of the cell, where the density is under 0.001 electrons per bohr³ or belongs to no atom."]}, "run_times": {"this_property": ["Our DFT code, r²SCAN single point with Bader charges (16 atoms, 450 k-points): 32 s on 16 vCPUs (Intel Xeon)."]}}